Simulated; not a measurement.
{"material": "Ta₃Sb on 3C-SiC(110)", "family": "contacts to silicon carbide", "design": {"semiconductor": "3C-SiC", "face": "(110)", "contact": "Ta3Sb"}, "name": "Ta₃Sb on 3C-SiC(110)", "semiconductor": "3C-SiC", "semiconductor_face": "(110)", "contact": "Ta3Sb", "contact_structure": "relaxed from COD 1538657", "contact_space_group": "Pm-3n", "spin": "none, so any magnetic order is left out", "terminating_element": null, "segregated_element": null, "method": "Periodic cells of alternating semiconductor and contact, each with two interfaces and its own orientation of the contact, which takes the strain. The learned potential PET-MAD chose each cell's endings and arrangement. Our DFT code then relaxed all but the semiconductor's middle in r²SCAN (PAW, 480 eV). A barrier joins r²SCAN's Fermi level to the bulk's HSE06 band edges through the electrostatic potential in that middle, with spin–orbit coupling in the valence edge. It and the interface energy are means of the cell's two interfaces. The interface energy is against the bulk semiconductor and the strained contact, whose strain energy is the learned potential's, at the chemical potentials given, which are in the middle of any range that is left free, and against the pure element for any added atoms. That with no reservoir has each cell at the potentials that favour it least, of those that the two crystals allow. A relaxation has settled once its forces are under 0.12 eV/Å and the next step promises under 0.03 eV, or once they are under 0.35 eV/Å and two steps have gained under 0.03 eV.", "check_against_measurements": {"summary": "This method failed its comparison with measurements on such contacts. Against 8 published barriers of cleanly laid or reacted contacts on bare 6H-SiC, it was 0.39 eV off (root mean square), and 0.18 eV too high on average. Seven more, on oxygen-covered 3C-SiC, were 0.71 eV too low. Over all 15, the difference between two contacts was 0.51 eV off, which is worse than the 0.41 eV of predicting none, and had the right sign in only 12 of 23 pairs that differ by 0.2 eV or more. Most compounds, and interface energies, are unchecked. The calculated gaps are 0.11 to 0.14 eV under the measured ones in Hara's thesis (Kyoto University). So these values are this method's, and aren't known to be a real contact's.", "properties": {}}, "notes": ["with one cell, the barrier is that of the arrangement found, and another search could give a different one", "every interface is clean and at 0 K; the search lets the outer 3 to 4 Å of each crystal mix, which for a reactive metal can take up most or all of the contact, as that may be only 11 Å thick", "the search is short and can miss the lowest arrangement, and the barriers have no image lowering or band bending", "the k-mesh is shifted to leave out the zone's centre, so states at a band's very edge aren't sampled; a negative barrier means that the Fermi level lies in the band, and its size is rough", "VASP supplied the band edges' small steps from the k-mesh to the true extrema, and the spin–orbit shift"], "electron_barrier_eV": 0.36, "hole_barrier_eV": 1.87, "hse06_band_gap_eV": 2.22, "interface_energy_J_per_m2": 1.79, "interface_energy_with_no_reservoir_J_per_m2": 2.08, "values_are": "means over the cells", "cells_without_a_result": 0, "barrier_standard_error_eV": 0.27, "barrier_standard_error_is": "from the 0.27 eV by which such a contact's cells usually scatter", "chemical_potentials_against_the_elements_eV": {"Si": -0.36, "C": -0.36, "Ta": -0.11, "Sb": -0.33}, "cells": [{"contact_face": "(110)", "contact_strains_percent": [1.2, 1.2], "area_angstrom2": 40.2, "formula": "C38Sb6Si40Ta25", "electron_barrier_eV": 0.36, "hole_barrier_eV": 1.87, "interface_energy_J_per_m2": 1.79, "k_mesh": [6, 4, 1], "largest_force_eV_per_angstrom": 0.101, "relaxation_settled": true, "thickest_mixed_layer_angstrom": 1.1, "contact_atoms": 31, "contact_atoms_over_3.6_angstrom_from_the_semiconductors": 18, "structure_from_the_learned_potential": {"lattice_angstrom": [[3.079, 4.354, 0.0], [-6.157, 4.354, 0.0], [-0.16, -2.928, 34.632]], "species": ["Sb", "Sb", "Ta", "Ta", "Ta", "Ta", "Ta", "Ta", "Si", "Si", "Ta", "C", "C", "Si", "Si", "C", "Si", "Si", "C", "Si", "C", "Si", "C", "Si", "C", "Si", "C", "Si", "C", "Si", "C", "Si", "C", "Si", "C", "Si", "C", "Si", "C", "Si", "C", "Si", "C", "Si", "C", "Si", "C", "Si", "C", "Si", "C", "Si", "C", "Si", "C", "Si", "C", "Si", "C", "Si", "C", "Si", "C", "Si", "C", "Si", "Si", "Si", "C", "C", "C", "Si", "C", "C", "C", "Si", "Si", "C", "Si", "Si", "Si", "C", "C", "Si", "C", "Si", "C", "Ta", "Ta", "Ta", "Ta", "Ta", "Ta", "Sb", "Sb", "Ta", "Ta", "Ta", "Ta", "Ta", "Ta", "Sb", "Sb", "Ta", "Ta", "Ta", "Ta", "Ta", "Ta"], "cartesian_positions_angstrom": [[0.854, 5.266, -12.211], [-3.78, 5.296, -12.206], [-3.055, 8.047, -11.299], [0.143, 2.51, -11.24], [-2.984, 3.108, -10.481], [-1.468, 5.308, -10.396], [1.52, 4.861, -9.297], [-4.48, 5.564, -9.218], [-0.65, 3.09, -8.911], [-2.436, 7.368, -8.932], [-3.132, 2.362, -7.887], [-4.634, 5.586, -6.966], [1.475, 5.308, -6.934], [0.054, 0.066, -6.945], [-0.07, 4.221, -6.861], [-1.443, 5.472, -6.802], [-3.052, 4.622, -6.89], [-1.536, 6.566, -5.342], [-3.063, 3.27, -5.437], [-4.609, 6.548, -5.406], [-3.069, 7.639, -5.413], [-1.535, 2.129, -5.401], [-0.018, 3.195, -5.339], [-3.079, 4.354, -3.848], [-1.539, 5.442, -3.848], [-6.157, 4.354, -3.848], [-4.618, 5.442, -3.848], [0.0, 4.354, -3.848], [-1.539, 1.088, -3.848], [-1.539, 6.531, -2.309], [-3.079, 3.265, -2.309], [-4.618, 6.531, -2.309], [-3.079, 7.619, -2.309], [-1.539, 2.177, -2.309], [0.0, 3.265, -2.309], [-3.079, 4.354, -0.77], [-1.539, 5.442, -0.77], [-6.157, 4.354, -0.77], [-4.618, 5.442, -0.77], [0.0, 4.354, -0.77], [-1.539, 1.088, -0.77], [-1.539, 6.531, 0.77], [-3.079, 3.265, 0.77], [-4.618, 6.531, 0.77], [-3.079, 7.619, 0.77], [-1.539, 2.177, 0.77], [0.0, 3.265, 0.77], [-3.079, 4.354, 2.309], [-1.539, 5.442, 2.309], [-6.157, 4.354, 2.309], [-4.618, 5.442, 2.309], [0.0, 4.354, 2.309], [-1.539, 1.088, 2.309], [-1.539, 6.531, 3.848], [-3.079, 3.265, 3.848], [-4.618, 6.531, 3.848], [-3.079, 7.619, 3.848], [-1.539, 2.177, 3.848], [0.0, 3.265, 3.848], [-3.079, 4.352, 5.392], [-1.539, 5.438, 5.391], [-6.156, 4.355, 5.377], [-4.617, 5.442, 5.386], [-0.001, 4.348, 5.397], [-1.541, 1.086, 5.391], [1.543, 2.18, 6.915], [-1.537, 6.524, 6.926], [-1.544, 2.174, 6.927], [-3.074, 7.617, 6.912], [-3.078, 3.261, 6.948], [-0.003, 3.262, 6.951], [-0.001, 0.02, 8.421], [-4.603, 5.427, 8.447], [1.522, 5.425, 8.466], [-1.537, 5.434, 8.48], [-3.08, 4.342, 8.49], [-0.002, 4.327, 8.53], [-3.085, 7.665, 9.94], [-4.575, 6.533, 9.953], [-1.533, 2.168, 9.974], [-1.585, 6.568, 9.977], [0.014, 3.194, 10.019], [-3.036, 3.287, 10.088], [2.964, 4.313, 11.534], [-4.533, 5.598, 11.579], [-2.684, 4.586, 11.607], [-1.444, 1.266, 11.625], [0.076, 2.813, 12.184], [-0.368, 6.28, 12.215], [-3.178, 6.726, 13.375], [-4.622, 4.481, 13.472], [1.472, 5.096, 13.893], [-1.599, 4.02, 14.004], [0.644, 2.383, 15.068], [-0.793, 6.646, 15.098], [-3.141, 5.071, 15.967], [-3.176, 8.339, 15.943], [-0.07, 4.52, 16.888], [-1.61, 2.346, 16.889], [-4.69, 6.149, 17.835], [-1.641, 7.262, 17.842], [-2.383, 4.524, 18.743], [2.223, 4.527, 18.744], [-0.092, 2.898, 19.643], [-0.071, 6.151, 19.65], [-3.159, 6.702, 20.592], [-4.701, 4.526, 20.584], [-1.626, 3.976, 21.525], [1.467, 5.068, 21.535]]}, "structure_relaxed_in_r2scan": {"lattice_angstrom": [[3.079, 4.354, 0.0], [-6.157, 4.354, 0.0], [-0.141, -3.022, 34.661]], "species": ["Sb", "Sb", "Ta", "Ta", "Ta", "Ta", "Ta", "Ta", "Si", "Si", "Ta", "C", "C", "Si", "Si", "C", "Si", "Si", "C", "Si", "C", "Si", "C", "Si", "C", "Si", "C", "Si", "C", "Si", "C", "Si", "C", "Si", "C", "Si", "C", "Si", "C", "Si", "C", "Si", "C", "Si", "C", "Si", "C", "Si", "C", "Si", "C", "Si", "C", "Si", "C", "Si", "C", "Si", "C", "Si", "C", "Si", "C", "Si", "C", "Si", "Si", "Si", "C", "C", "C", "Si", "C", "C", "C", "Si", "Si", "C", "Si", "Si", "Si", "C", "C", "Si", "C", "Si", "C", "Ta", "Ta", "Ta", "Ta", "Ta", "Ta", "Sb", "Sb", "Ta", "Ta", "Ta", "Ta", "Ta", "Ta", "Sb", "Sb", "Ta", "Ta", "Ta", "Ta", "Ta", "Ta"], "cartesian_positions_angstrom": [[0.822, 5.381, -12.224], [-3.805, 5.39, -12.24], [-3.1, 8.168, -11.354], [0.133, 2.592, -11.297], [-3.039, 3.22, -10.461], [-1.48, 5.39, -10.439], [1.517, 4.932, -9.3], [-4.504, 5.689, -9.241], [-0.693, 3.169, -8.969], [-2.466, 7.476, -8.996], [-3.141, 2.366, -7.863], [-4.64, 5.586, -6.95], [1.455, 5.307, -6.931], [0.063, 0.074, -6.969], [-0.096, 4.212, -6.881], [-1.461, 5.471, -6.806], [-3.066, 4.626, -6.892], [-1.543, 6.568, -5.345], [-3.064, 3.278, -5.427], [-4.61, 6.563, -5.404], [-3.071, 7.649, -5.412], [-1.541, 2.125, -5.406], [-0.023, 3.2, -5.342], [-3.079, 4.354, -3.848], [-1.539, 5.442, -3.848], [-6.157, 4.354, -3.848], [-4.618, 5.442, -3.848], [0.0, 4.354, -3.848], [-1.539, 1.088, -3.848], [-1.539, 6.531, -2.309], [-3.079, 3.265, -2.309], [-4.618, 6.531, -2.309], [-3.079, 7.619, -2.309], [-1.539, 2.177, -2.309], [0.0, 3.265, -2.309], [-3.079, 4.354, -0.77], [-1.539, 5.442, -0.77], [-6.157, 4.354, -0.77], [-4.618, 5.442, -0.77], [0.0, 4.354, -0.77], [-1.539, 1.088, -0.77], [-1.539, 6.531, 0.77], [-3.079, 3.265, 0.77], [-4.618, 6.531, 0.77], [-3.079, 7.619, 0.77], [-1.539, 2.177, 0.77], [0.0, 3.265, 0.77], [-3.079, 4.354, 2.309], [-1.539, 5.442, 2.309], [-6.157, 4.354, 2.309], [-4.618, 5.442, 2.309], [0.0, 4.354, 2.309], [-1.539, 1.088, 2.309], [-1.539, 6.531, 3.848], [-3.079, 3.265, 3.848], [-4.618, 6.531, 3.848], [-3.079, 7.619, 3.848], [-1.539, 2.177, 3.848], [0.0, 3.265, 3.848], [-3.076, 4.354, 5.396], [-1.538, 5.444, 5.393], [-6.155, 4.358, 5.376], [-4.614, 5.444, 5.382], [-0.002, 4.348, 5.4], [-1.542, 1.087, 5.389], [1.547, 2.181, 6.917], [-1.536, 6.528, 6.933], [-1.543, 2.173, 6.931], [-3.073, 7.623, 6.904], [-3.074, 3.263, 6.948], [-0.002, 3.26, 6.948], [0.0, 0.028, 8.418], [-4.595, 5.426, 8.442], [1.515, 5.425, 8.462], [-1.532, 5.44, 8.483], [-3.072, 4.347, 8.496], [-0.006, 4.321, 8.536], [-3.092, 7.679, 9.922], [-4.578, 6.538, 9.943], [-1.529, 2.157, 9.979], [-1.591, 6.586, 9.981], [0.012, 3.174, 10.008], [-3.037, 3.299, 10.107], [2.894, 4.226, 11.56], [-4.416, 5.651, 11.596], [-2.72, 4.608, 11.628], [-1.464, 1.198, 11.604], [0.064, 2.716, 12.2], [-0.342, 6.303, 12.205], [-3.225, 6.715, 13.409], [-4.687, 4.473, 13.464], [1.398, 5.074, 13.928], [-1.615, 4.031, 13.974], [0.593, 2.352, 15.098], [-0.823, 6.658, 15.137], [-3.174, 5.05, 16.0], [-3.216, 8.31, 15.944], [-0.095, 4.504, 16.907], [-1.631, 2.331, 16.929], [-4.693, 6.134, 17.853], [-1.667, 7.266, 17.856], [-2.411, 4.515, 18.768], [2.207, 4.52, 18.76], [-0.121, 2.902, 19.657], [-0.091, 6.124, 19.654], [-3.183, 6.701, 20.6], [-4.728, 4.523, 20.603], [-1.626, 3.978, 21.552], [1.455, 5.092, 21.558]]}}], "notes_on_the_results": {"notes": ["the search could add or remove atoms at the chemical potentials given, as if from a reservoir, and the interface energy includes what that gained; had the two crystals been their only source, with pure elements left over, the same cells would give 2.08 J/m², or less if those elements reacted in turn"]}, "run_times": ["structure search with the learned potential PET-MAD (109 atoms): 492 s on 16 vCPUs (Intel Xeon).", "r²SCAN relaxation in our DFT code (109 atoms): 128 s on 16 vCPUs (AMD EPYC).", "r²SCAN single point in our DFT code (109 atoms): 338 s on 16 vCPUs (AMD EPYC)."]}